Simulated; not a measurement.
{"formula": "W3O8", "space_group": "Pbam", "property": "phonon spectrum", "method": {"name": "harmonic phonons by finite displacements in r²SCAN+U", "program": "The DFT code for the forces and phonopy 4.13 for the interpolation, with our own scripts for the force constants and sums", "known_error": "In our tests on crystals that r²SCAN makes magnetic metals, the highest optical frequency at Γ, without any longitudinal shift, was typically 4% from the measured one and at worst 19% (12 crystals), but it gave a stable ferromagnet (hcp Co) a large imaginary mode in two programs."}, "notes": ["The force constants are from frozen waves at 8 distinct wavevectors, on a superlattice that is at least 7 Å across. The softest waves were calculated again with more k-points.", "The electrons are smeared by 0.15 eV, which weakens any anomaly that comes from the Fermi surface.", "On a superlattice under 10 Å across the displacements may be off by 5% or more, since it has few of the long waves on which they rest.", "The sums over the modes are given whether or not the crystal survives to each temperature, and leave out anharmonicity, thermal expansion, the electrons' part and the spins' part.", "The k-points can move a metal's low modes far: in our tests a denser mesh raised one by half in one metal, and made a large imaginary one real in another.", "The spectrum is that of this magnetic state, and weak moments that the real metal lacks could hide an instability.", "An instability that the Fermi surface causes between the calculated wavevectors could be missed, as could a weak one to a uniform strain.", "The Debye temperature is that of a Debye spectrum with the same mean frequency, and can lie far from the usual one, which rests on the sound waves.", "The dispersion's lines are in the reciprocal axes of the conventional cell, and run from Γ up to the wave that doubles the primitive cell. A point with * is interpolated, which is least sure for the lowest branches, and can make a real mode imaginary. On a superlattice under 10 Å across, a low mode with * can be off by half or more, as one was in our test of HfVGe. Only the lowest and the highest modes are listed, and … stands for the rest.", "Wavevectors q are in the reciprocal axes of the conventional cell.", "The values leave out spin–orbit coupling.", "The remaining notes are on the crystal's structure and ground state.", "A real form can lie above another if it is made at high pressure or temperature. DFT can also misrank two forms, as r²SCAN puts rutile above anatase, and hcp Co above bcc.", "The magnetic orders were compared without spin–orbit coupling, which is strong on W, and can change which is lowest.", "r²SCAN+U can choose the wrong magnetic order, or give one to a crystal that really has none.", "A U can give moments to a compound with one d electron that really has none, as it does the metal SrVO₃, and VO₂, whose ions really pair."], "caution": "Some of these results are doubtful; see the notes after them.", "structure": {"cell": {"a": 10.375, "b": 14.235, "c": 3.787}, "sites": [["W", "4g", 0.0299, 0.112, 0], ["W", "4g", 0.1264, 0.6688, 0], ["W", "4g", 0.212, 0.4149, 0], ["O", "4g", 0.0659, 0.3453, 0], ["O", "4g", 0.1134, 0.9883, 0], ["O", "4g", 0.1377, 0.5292, 0], ["O", "4g", 0.1322, 0.8151, 0], ["O", "4g", 0.183, 0.1716, 0], ["O", "4h", 0.0236, 0.1134, 0.5], ["O", "4h", 0.1248, 0.6707, 0.5], ["O", "4h", 0.227, 0.4089, 0.5]], "relaxed_in": "r²SCAN+U (U = 3 eV on W)", "starting_structure": "a calculated one from the Materials Project"}, "values": {"has_imaginary_modes": false, "highest_frequency_cm-1": 936, "optical_frequencies_at_gamma_cm-1": [40, 44, 45, 46, 50, 52, 59, 60, 69, 69, 70, 70, 72, 78, 89, 89, 106, 107, 112, 136, 149, 158, 161, 171, 177, 184, 185, 188, 203, 205, 206, 207, 211, 242, 243, 249, 251, 252, 252, 262, 268, 270, 273, 282, 282, 285, 287, 287, 291, 294, 307, 307, 311, 312, 313, 314, 320, 322, 328, 330, 332, 333, 335, 335, 340, 340, 347, 350, 353, 354, 355, 359, 360, 362, 366, 369, 372, 372, 373, 377, 384, 388, 395, 403, 412, 412, 426, 433, 440, 459, 463, 470, 472, 517, 520, 525, 538, 540, 543, 566, 571, 575, 575, 597, 601, 602, 609, 611, 613, 618, 627, 634, 640, 642, 643, 688, 690, 739, 741, 748, 748, 784, 784, 788, 795, 813, 813, 817, 819], "frequencies_at_zone_boundary_cm-1": {"q = (0, 1/2, 0)": [27, 27, 27, 27, 46, 46, 52, 52, 60, 60, 63, 63, 70, 70, 71, 71, 81, 81, 92, 92, 111, 111, 139, 139, 169, 169, 173, 173, 184, 184, 197, 197, 205, 205, 210, 210, 245, 245, 252, 252, 253, 253, 269, 269, 277, 277, 284, 284, 290, 290, 290, 290, 302, 302, 307, 307, 314, 314, 322, 322, 326, 326, 332, 332, 337, 337, 346, 346, 353, 353, 354, 354, 360, 360, 362, 362, 365, 365, 374, 374, 377, 377, 388, 388, 392, 392, 403, 403, 423, 423, 447, 447, 467, 467, 477, 477, 521, 521, 548, 548, 553, 553, 570, 570, 577, 577, 605, 605, 606, 606, 615, 615, 622, 622, 637, 637, 652, 652, 697, 697, 748, 748, 754, 754, 792, 792, 797, 797, 813, 813, 822, 822], "q = (1/2, 0, 0)": [38, 38, 41, 41, 45, 45, 52, 52, 60, 60, 67, 67, 72, 72, 79, 79, 93, 93, 103, 103, 129, 129, 133, 133, 134, 134, 170, 170, 176, 176, 199, 199, 203, 203, 215, 215, 236, 236, 246, 246, 262, 262, 264, 264, 277, 277, 287, 287, 289, 289, 289, 289, 306, 306, 307, 307, 309, 309, 318, 318, 325, 325, 326, 326, 335, 335, 336, 336, 341, 341, 352, 352, 355, 355, 359, 359, 363, 363, 367, 367, 377, 377, 381, 381, 395, 395, 412, 412, 418, 418, 432, 432, 459, 459, 471, 471, 522, 522, 535, 535, 541, 541, 569, 569, 573, 573, 602, 602, 606, 606, 612, 612, 624, 624, 629, 629, 636, 636, 696, 696, 738, 738, 752, 752, 795, 795, 797, 797, 801, 801, 815, 815], "q = (1/2, 1/2, 0)": [41, 41, 43, 43, 52, 52, 52, 52, 60, 60, 67, 67, 69, 69, 72, 72, 101, 101, 110, 110, 118, 118, 131, 131, 133, 133, 170, 170, 184, 184, 198, 198, 201, 201, 214, 214, 237, 237, 246, 246, 263, 263, 263, 263, 277, 277, 287, 287, 289, 289, 289, 289, 307, 307, 308, 308, 309, 309, 314, 314, 326, 326, 329, 329, 335, 335, 336, 336, 342, 342, 347, 347, 356, 356, 358, 358, 365, 365, 368, 368, 373, 373, 389, 389, 395, 395, 401, 401, 417, 417, 439, 439, 464, 464, 467, 467, 522, 522, 533, 533, 541, 541, 569, 569, 572, 572, 603, 603, 609, 609, 609, 609, 624, 624, 630, 630, 636, 636, 696, 696, 738, 738, 752, 752, 795, 795, 796, 796, 802, 802, 814, 814], "q = (0, 0, 1/2)": [56, 61, 74, 89, 96, 98, 101, 107, 108, 114, 116, 123, 124, 125, 127, 129, 132, 147, 148, 152, 155, 164, 167, 174, 176, 176, 184, 202, 206, 206, 210, 213, 216, 230, 230, 234, 236, 236, 237, 240, 250, 257, 267, 279, 295, 297, 298, 300, 303, 305, 306, 307, 307, 313, 313, 316, 319, 329, 330, 331, 338, 338, 338, 340, 344, 360, 360, 362, 371, 378, 397, 399, 401, 409, 416, 418, 420, 428, 429, 434, 435, 435, 438, 442, 442, 442, 442, 443, 444, 448, 450, 457, 462, 465, 467, 472, 491, 492, 527, 533, 560, 567, 589, 594, 651, 652, 656, 659, 672, 678, 692, 696, 699, 700, 711, 716, 730, 737, 739, 739, 776, 782, 789, 789, 842, 845, 852, 856, 933, 934, 935, 936], "q = (0, 1/2, 1/2)": [66, 66, 86, 86, 97, 97, 106, 106, 111, 111, 116, 116, 123, 123, 124, 124, 137, 137, 148, 148, 158, 158, 159, 159, 182, 182, 198, 198, 212, 212, 216, 216, 224, 224, 231, 231, 234, 234, 237, 237, 251, 251, 273, 273, 297, 297, 301, 301, 305, 305, 307, 307, 311, 311, 312, 312, 319, 319, 332, 332, 337, 337, 340, 340, 358, 358, 361, 361, 376, 376, 399, 399, 400, 400, 413, 413, 431, 431, 432, 432, 432, 432, 438, 438, 440, 440, 444, 444, 449, 449, 452, 452, 463, 463, 470, 470, 492, 492, 531, 531, 563, 563, 592, 592, 651, 651, 657, 657, 676, 676, 693, 693, 699, 699, 714, 714, 733, 733, 739, 739, 779, 779, 789, 789, 843, 843, 854, 854, 933, 933, 936, 936], "q = (1/2, 0, 1/2)": [72, 72, 73, 73, 86, 86, 99, 99, 108, 108, 115, 115, 122, 122, 143, 143, 149, 149, 158, 158, 162, 162, 186, 186, 190, 190, 194, 194, 201, 201, 202, 202, 216, 216, 225, 225, 235, 235, 239, 239, 243, 243, 273, 273, 296, 296, 302, 302, 303, 303, 306, 306, 308, 308, 312, 312, 320, 320, 332, 332, 336, 336, 339, 339, 356, 356, 362, 362, 384, 384, 405, 405, 409, 409, 413, 413, 422, 422, 426, 426, 431, 431, 434, 434, 440, 440, 446, 446, 450, 450, 453, 453, 464, 464, 470, 470, 496, 496, 528, 528, 562, 562, 593, 593, 644, 644, 663, 663, 676, 676, 695, 695, 701, 701, 707, 707, 736, 736, 737, 737, 778, 778, 795, 795, 847, 847, 854, 854, 933, 933, 934, 934], "q = (1/2, 1/2, 1/2)": [74, 74, 83, 83, 86, 86, 87, 87, 117, 117, 124, 124, 131, 131, 133, 133, 137, 137, 150, 150, 153, 153, 187, 187, 196, 196, 201, 201, 203, 203, 204, 204, 216, 216, 230, 230, 232, 232, 236, 236, 246, 246, 268, 268, 298, 298, 300, 300, 304, 304, 307, 307, 310, 310, 311, 311, 319, 319, 329, 329, 332, 332, 339, 339, 363, 363, 368, 368, 387, 387, 392, 392, 410, 410, 413, 413, 425, 425, 426, 426, 434, 434, 437, 437, 437, 437, 446, 446, 450, 450, 450, 450, 464, 464, 470, 470, 496, 496, 530, 530, 561, 561, 593, 593, 644, 644, 662, 662, 676, 676, 693, 693, 704, 704, 706, 706, 736, 736, 737, 737, 778, 778, 795, 795, 847, 847, 854, 854, 933, 933, 934, 934]}, "dispersion_cm-1": {"(ζ, 0, 0)": {"ζ = 0": [0, 0, 0, 40, 44, 45, 46, 50, 51, 59, 60, 69, 69, 70, 70, 72, 78, 89, "…", 795, 813, 813, 817, 819], "ζ = 1/4*": [20, 23, 42, 43, 46, 50, 51, 52, 59, 60, 64, 65, 69, 69, 70, "…", 797, 806, 812, 815, 818], "ζ = 1/2": [38, 38, 41, 41, 45, 45, 52, 52, 60, 60, 67, 67, 72, 72, 79, 79, 93, 93, 103, 103, 129, 129, 133, 133, 134, 134, 170, 170, 176, 176, "…", 752, 752, 795, 795, 797, 797, 801, 801, 815, 815]}, "(0, ζ, 0)": {"ζ = 0": [0, 0, 0, 40, 44, 45, 46, 50, 51, 59, 60, 69, 69, 70, 70, 72, 78, 89, "…", 795, 813, 813, 817, 819], "ζ = 1/4*": [14, 14, 31, 36, 39, 45, 46, 51, 52, 60, 60, 69, 70, 71, 72, "…", 797, 813, 813, 819, 820], "ζ = 1/2": [27, 27, 27, 27, 46, 46, 52, 52, 60, 60, 63, 63, 70, 70, 71, 71, 81, 81, 92, 92, 111, 111, 139, 139, 169, 169, 173, 173, 184, 184, "…", 754, 754, 792, 792, 797, 797, 813, 813, 822, 822]}, "(0, 0, ζ)": {"ζ = 0": [0, 0, 0, 40, 44, 45, 46, 50, 51, 59, 60, 69, 69, 70, 70, 72, 78, 89, "…", 795, 813, 813, 817, 819], "ζ = 1/4*": [35, 46, 63, 80, 87, 92, 95, 110, 113, 116, 141, 150, 151, 151, 157, "…", 818, 857, 858, 860, 861], "ζ = 1/2": [56, 61, 74, 89, 96, 98, 101, 107, 108, 114, 116, 123, 124, 125, 127, "…", 856, 933, 934, 935, 936]}}, "density_of_states": {"bin_width_cm-1": 50, "percent_of_modes": [1, 6, 8, 9, 7, 10, 11, 9, 10, 4, 3, 3, 5, 5, 3, 3, 3, 1, 1]}, "mean_frequency_cm-1": 386, "mean_frequency_by_element_cm-1": {"W": 196, "O": 457}, "debye_temperature_of_the_mean_frequency_K": 740, "widest_gap_cm-1": 14, "branch_groups": [{"branches": 96, "range_cm-1": [0, 477], "kinetic_energy_percent": {"O": 63, "W": 37}}, {"branches": 36, "range_cm-1": [491, 936], "kinetic_energy_percent": {"O": 98}}], "zero_point_energy_meV_per_atom": 71.8, "vibrational_free_energy_meV_per_atom": {"50 K": 72, "100 K": 70, "200 K": 62, "298 K": 47, "600 K": -34, "1000 K": -197}, "vibrational_entropy_J_per_K_mol_atoms": {"50 K": 1.1, "100 K": 4.2, "200 K": 11.5, "298 K": 18.1, "600 K": 32.7, "1000 K": 44.8}, "isochoric_heat_capacity_J_per_K_mol_atoms": {"50 K": 2.4, "100 K": 7.0, "200 K": 14.4, "298 K": 18.4, "600 K": 22.8, "1000 K": 24.1}, "isochoric_specific_heat_at_298_K_J_per_g_K": 0.298, "mean_on_site_force_constant_N_per_m": {"W": 569, "O": 236}, "rms_displacement_along_one_axis_at_298_K_Å": {"W": 0.056, "O": 0.08}, "rms_displacement_along_one_axis_at_0_K_Å": {"W": 0.026, "O": 0.055}, "rms_displacement_by_axis_at_298_K_Å": {"W": {"a": 0.054, "b": 0.061, "c": 0.051}, "O": {"a": 0.078, "b": 0.084, "c": 0.079}}}, "ground_state": {"method": "r²SCAN+U", "program": "dft", "energy_above_hull_meV_per_atom": 25, "magnetic_order": "antiferromagnetic"}, "notes_on_the_results": {"notes": ["The zone's boundary is listed only where a wave doubles the cell. The softest mode there has 84% of its kinetic energy on W and 16% on O, and moves the atoms mostly along c. W moves furthest.", "It's calculated as a metal, without LO–TO splitting, so if the real crystal has a gap, the top of each band of modes may be too low.", "The forces are those of its calculated antiferromagnetic order at 0 K.", "The remaining notes are on the crystal's structure and ground state.", "Another structure of this formula, one from the Materials Project in space group Cmmm, lies 11 meV per atom below the crystal.", "The crystal comes out as a metal with its U, which suits insulators: a U favours moments, and an order of charges or orbitals that would open a gap can be missed.", "A U works against bonds between atoms of Mo or W, and favours moments in their place: in our tests with r²SCAN, it removed the pairs of MoO₂'s measured structure, and took the real La₂Mo₂O₇ from 9 to 67 meV per atom above the hull. Here such atoms have moments and lie near enough to bond, so those moments, the structure and any gap may be false, and the crystal may seem more stable than it is."]}, "run_times": {"this_property": ["r²SCAN+U single point, 211 runs (spin-polarised): from 86 s (44 atoms, 96 k-points) to 13 min (88 atoms, 80 k-points) on 16 vCPUs, summing to 19 h.", "phonopy, phonon spectrum and thermal properties from given force constants (44 atoms): 4 s on 4 vCPUs (AMD EPYC).", "phonopy, phonon density of states from given force constants (44 atoms): 2 s on 4 vCPUs (AMD EPYC).", "phonopy, phonon dispersion from given force constants (44 atoms): 3 s on 4 vCPUs (AMD EPYC).", "Together these used 301 vCPU-hours."]}}